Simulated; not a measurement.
{"formula": "CaZrS3", "space_group": "Pnma", "property": "point defect", "of": {"defect": "Ca on Zr's site"}, "method": {"name": "DD-RSH-CAM supercell at one k-point, with the atoms held where r²SCAN left them after a search in PBEsol, and corrected for its size", "program": "VASP 6.6.1, with our DFT code for the band gap and the permittivities, and pydefect 0.10.1 for the correction"}, "notes": ["Charges from 0 to −2 were calculated, in a supercell of 60 atoms whose images lie 9.6 Å apart. There, at one mean-value k-point, away from Γ, VASP relaxed nine defect structures with PBEsol, and then, with r²SCAN, the best at each charge that the defect held. A relaxation stops, often at its first step in the second functional, once it is predicted to gain under 4 meV more in the first or 8 meV in the second, and that gain is counted. One that runs out of steps may have up to 50 meV left. The size correction (after Kumagai and Oba) uses a static permittivity of 45 to 46 by axis.", "VASP then ran DD-RSH-CAM on four of the defect's structures and on the perfect cell, with the atoms held. Those are the states that were stable in r²SCAN or might become so, and the hybrid hasn't tested any other charge. The valence-band top is the perfect cell's highest level, moved by r²SCAN's step from its k-point to the true top, and the gap of 2.2 eV is DD-RSH-CAM's by our DFT code. DD-RSH-CAM's share of exact exchange falls from 100% at short range to 12% at long range, which is the inverse of the crystal's electronic permittivity, and is half way between at 0.4 Å. Where a band edge is made of d levels whose shell isn't full, DD-RSH-CAM's gap can be far too wide: by 1 to 3 eV in the monoxides from MnO to NiO (Liu et al., 2020, J. Phys.: Condens. Matter 32, 015502). In our tests it is 0.7 eV too wide in TiO₂, whose shell is empty, and in LiCoO₂, whose cobalt has no moment, it is 6.5 eV where HSE06 gives 4.2.", "This Ca has no valence electron left to give once the defect's charge is −2, so at 0 the further holes are on the host's atoms. Only the nearest neighbours are listed, so longer bonds may be left out.", "The remaining notes are on the crystal's structure and ground state.", "The gap in r²SCAN is typically 20 to 30% too narrow, by our tests."], "structure": {"cell": {"a": 7.056, "b": 9.623, "c": 6.556}, "sites": [["Ca", "4c", 0.0921, 0.25, 0.4671], ["Zr", "4a", 0, 0, 0], ["S", "4c", 0.4648, 0.25, 0.6253], ["S", "8d", 0.1904, 0.5635, 0.683]], "relaxed_in": "r²SCAN", "starting_structure": "a calculated one from the Materials Project"}, "values": {"host_band_gap_eV": 2.22, "stable_charges": [0, -2], "further_charges_may_be_stable": true, "transition_levels": [{"charges": "0/-2", "above_valence_band_eV": 0.52, "below_conduction_band_eV": 1.7}]}, "ground_state": {"method": "r²SCAN", "program": "our DFT code", "energy_above_hull_meV_per_atom": 29, "magnetic_order": "none"}, "notes_on_the_results": {"notes": ["As the Fermi level rises through the gap, the defect's charge goes from 0 to −2. (0/−2) lies 0.52 eV above the valence-band top and 1.70 eV below the conduction-band bottom. It takes more than one electron at once (negative U), and there the charge −1 lies 0.13 eV higher. No positive state was found to be stable in the gap.", "Counting from the valence-band top, the study from r²SCAN's energies, in HSE06's gap of 2.0 eV, has (0/−1) at 0.23 eV; (−1/−2) at 0.30 eV. That puts (0/−1) 1.80 eV and (−1/−2) 1.73 eV below HSE06's conduction-band bottom. That study's energy at a charge of −1 isn't plain r²SCAN's, whose self-interaction tends to spread a carrier. The trapped hole's energy is taken from its orbital, as calculated in the same structure without that carrier.", "At a charge of −2, it has 6 S at 2.71 Å, where Zr had 6 S at 2.56 Å. At a charge of 0, it has 6 S at 2.60 to 2.75 Å, where Zr had 6 S at 2.56 Å, and lies 0.3 Å off the site, and 2 S atoms have moved 0.8 to 0.9 Å off their sites, and two S have formed a bond of 2.12 Å.", "No run was made at a positive charge, since the search stops where PBEsol shows no level of the defect's own for more holes, so such a state isn't ruled out."], "on_the_method": {"known_error": "This sort of defect wasn't checked systematically, but donors' levels deeper than 0.1 eV were 0.4 eV from measured ones on average, and anion vacancies' 0.2 eV."}}, "run_times": {"this_property": ["Our DFT code, r²SCAN DFPT permittivity and Born charges with their ground state (20 atoms, 36 k-points, 210-point k-mesh for the density and further k-points of its own for the field's response): 2.0 min on 16 vCPUs (AMD EPYC).", "Our DFT code, RPA@r²SCAN dielectric matrix at one q-point with its ground state (20 atoms, 2 k-points, 1,857 empty bands, 150 eV screening cutoff): 66 s on 16 vCPUs (AMD EPYC).", "Our DFT code, DD-RSH-CAM single point (20 atoms, 24 k-points): 2.4 min on 16 vCPUs (AMD EPYC).", "Our DFT code, DD-RSH-CAM's screened stand-in single point with band energies (20 atoms, 24 k-points, bands at 5 k-points): 3.1 min on 16 vCPUs (AMD EPYC).", "Our DFT code, r²SCAN single point (20 atoms, 24 k-points): 12 s on 4 vCPUs (AMD EPYC).", "Our DFT code, HSE06 single point with band energies (20 atoms, 24 k-points, bands at 5 k-points): 3.0 min on 16 vCPUs (AMD EPYC).", "Our DFT code, r²SCAN single point with band energies (20 atoms, 54 k-points, bands at 4 k-points): 20 s on 4 vCPUs (AMD EPYC).", "Our DFT code, r²SCAN DFPT Γ-point phonons, permittivity and Born charges with their ground state (20 atoms, 36 k-points, 210-point k-mesh for the density and further k-points of its own for the field's response): 2.6 min on 16 vCPUs (AMD EPYC).", "pydefect, finite-size charge corrections, 18 runs: 2 to 3 s each on 4 vCPUs, summing to 43 s.", "Its runs, timed or not, include those on the perfect crystal, and the semilocal search for the defect's structures."]}}